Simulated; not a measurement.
{"formula": "FrSc(SeO4)2", "space_group": "P-3", "property": "point defect", "of": {"defect": "O vacancy", "site": ["O", "2d", "1/3", "2/3", 0.1271]}, "method": {"name": "HSE06 supercell at one k-point, with the atoms held where r²SCAN left them after a search in PBEsol, and corrected for its size", "program": "VASP 6.6.1, with our DFT code for the band gap and the permittivities, and pydefect 0.10.1 for the correction", "known_error": "Seven anion vacancies' levels were 0.5 eV from measured ones on average."}, "notes": ["Only the nearest neighbours are listed, so longer bonds may be left out.", "The remaining notes are on the crystal's structure and ground state.", "Nearly all the compounds of Fr from which the hull is built are copies of like elements' compounds, so a missing competing phase is likelier than usual.", "The gap in r²SCAN is typically 20 to 30% too narrow, by our tests."], "caution": "Some of these results are doubtful; see the notes after them.", "values": {"host_band_gap_eV": 6.21, "stable_charges": [2, 1, 0], "further_charges_may_be_stable": true, "transition_levels": [{"charges": "+2/+1", "above_valence_band_eV": 0.87, "below_conduction_band_eV": 5.35}, {"charges": "+1/0", "above_valence_band_eV": 1.39, "below_conduction_band_eV": 4.82}]}, "structure": {"cell": {"a": 5.263, "c": 9.144}, "sites": [["Fr", "1a", 0, 0, 0], ["Sc", "1b", 0, 0, 0.5], ["Se", "2d", "1/3", "2/3", 0.304], ["O", "2d", "1/3", "2/3", 0.1271], ["O", "6g", 0.0678, 0.3486, 0.3646]], "relaxed_in": "r²SCAN", "starting_structure": "a guess, made by putting other elements into another crystal's structure, with its cell estimated from like compounds, by learned potentials and a fit to DFT's volumes"}, "ground_state": {"method": "r²SCAN", "program": "our DFT code", "energy_above_hull_meV_per_atom": 0, "magnetic_order": "none"}, "notes_on_the_results": {"notes": ["Charges from +2 to 0 were calculated, in a supercell of 48 atoms whose images lie 10.5 Å apart. There, at one mean-value k-point, away from Γ, VASP relaxed seven defect structures with PBEsol, and then, with r²SCAN, the best at each charge that the defect held. A relaxation stops, often at its first step in the second functional, once it is predicted to gain under 4 meV more in the first or 8 meV in the second, and that gain is counted. One that runs out of steps may have up to 50 meV left. The size correction (after Kumagai and Oba) uses a static permittivity of 7.2 to 7.3 by axis. Of two sites it is on the one that is lowest at a charge of +2, by 0.19 eV in PBEsol. Its other charges were started only there, and on another site its levels may differ.", "VASP then ran HSE06 on three of the defect's structures and on the perfect cell, with the atoms held. Those are the states that were stable in r²SCAN or might become so, and the hybrid hasn't tested any other charge. The valence-band top is the perfect cell's highest level, moved by r²SCAN's step from its k-point to the true top, and the gap of 6.2 eV is HSE06's by our DFT code. These values leave out spin–orbit coupling, which narrows the ground state's gap by 0.04 eV.", "As the Fermi level rises through the gap, the defect's charge goes from +2 to +1, then 0. (+2/+1) lies 0.87 eV above the valence-band top and 5.35 eV below the conduction-band bottom. (+1/0) lies 1.39 eV above the valence-band top and 4.82 eV below the conduction-band bottom. No negative state was found to be stable in the gap.", "Counting from the valence-band top, the study from r²SCAN's energies, in the same gap, has (+2/+1) at 1.02 eV; (+1/0) at 1.49 eV.", "At a charge of +2, one Se atom nearby moves 1.2 Å away from the site, and then has 3 O at 1.64 Å. At a charge of +1, with one unpaired electron and 88% of the atoms' spin on one Se and three O, one Se atom nearby moves 1.2 Å away from the site, and then has 3 O at 1.67 Å. At a charge of 0, its nearest Se (at first 1.62 Å away) moves about 0.15 Å inwards.", "No run was made at a negative charge, since the search stops where PBEsol shows no level of the defect's own for more electrons, so such a state isn't ruled out.", "In the study in r²SCAN, the last hole at a charge of +2 is bound hardly more deeply, if at all, than one that traps itself in the perfect crystal, which gains 1.12 eV with its self-interaction avoided. So it may belong or pass to the host, and that charge may not be stable. HSE06 often makes so wide a gap too narrow, by a few tenths of an eV or, in the widest, by over 2 eV, so levels may lie further from one edge or both than is given, and one just inside the true gap may be missed."]}, "run_times": {"this_property": ["Our DFT code, r²SCAN single point (12 atoms, 48 k-points): 10 s on 4 vCPUs (Intel Xeon).", "Our DFT code, HSE06 single point (12 atoms, 32 k-points): 19 s on 16 vCPUs (AMD EPYC).", "Our DFT code, r²SCAN single point with band energies (12 atoms, 144 k-points, bands at 4 k-points): 18 s on 4 vCPUs (Intel Xeon).", "Our DFT code, r²SCAN DFPT Γ-point phonons, permittivity and Born charges with their ground state (12 atoms, 48 k-points, 4×4×4 k-mesh for the field's response in a reduced basis, 128-point k-mesh for the sum of the electric susceptibility): 4.0 min on 16 vCPUs (Intel Xeon).", "pydefect, finite-size charge corrections, 9 runs: 2 s each on 4 vCPUs, summing to 18 s.", "Its runs, timed or not, include those on the perfect crystal, and the semilocal search for the defect's structures."]}}